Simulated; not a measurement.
{"formula": "KGdFeO3", "space_group": "Cmcm", "property": "orbital make-up of the electronic states", "method": {"name": "r²SCAN+U (U = 2.5 eV on Fe), with Löwdin's projections of the states", "program": "our DFT code", "known_error": "In our tests on eleven compounds of Cr to Ni, VASP's U, which acts on other orbitals than our DFT code's, gave the d states 1 to 9 points more of the valence edge, in one made the lowest empty state another band's, and moved the d states' centre up by up to 0.4 eV and the anion's p down by up to 0.6 in the five where those were compared, while another choice of orbitals often changes a share by 10 to 60% of itself."}, "notes": ["Our DFT code projects the states on free atoms' orbitals, made orthogonal by Löwdin's method, and our own script averages over energy, so counts and shares are approximate.", "A shell's centre is the mean energy of the middle 80% of its filled states, over all its element's atoms, and its marks are the means around their 10% and 90% points. Its count includes its share of the bonds, so a formally empty shell has one too.", "What a shell has below the lowest energy that is counted, as in the 2s bands of N, O and F, is left out, so its count can be short.", "r²SCAN puts Gd's filled 4f states about 3 eV too high, and its empty ones too low.", "Energies are from the valence-band top, and states are counted down to −12 eV, or −17 for K 3p. A shell may have gaps between its marks, so its centre is a mean and needn't be a level. Weight in a distant band can pull a mark far out, and the centre too.", "The U lowers the filled states of the shell that it acts on and raises the empty ones, so these figures depend on its size.", "The shares of the highest filled and the lowest empty state are means over any states that are degenerate with them. Those within 0.3 eV can differ, since a flatter band nearby can outweigh that state.", "The d shell of Gd is wide enough to take in part of the neighbours' states, so its weight in the filled states can be too high.", "These states are calculated without spin–orbit coupling, which would split Gd 4f.", "The remaining notes are on the crystal's structure and ground state.", "In our tests on oxides, the gap in r²SCAN with a U missed measured ones by 0.5 eV on average, and was about as often too wide as too narrow.", "r²SCAN+U can choose the wrong magnetic order, or give one to a crystal that really has none."], "caution": "Some of these results are doubtful; see the notes after them.", "structure": {"cell": {"a": 3.612, "b": 12.443, "c": 9.215}, "sites": [["K", "4c", 0, 0.3032, 0.25], ["Gd", "4a", 0, 0, 0], ["Fe", "4c", 0, 0.5798, 0.25], ["O", "4c", 0, 0.9798, 0.25], ["O", "8f", 0, 0.3881, 0.5496]], "relaxed_in": "r²SCAN+U (U = 2.5 eV on Fe)", "starting_structure": "a calculated one from the Open Quantum Materials Database"}, "values": {"filled_shells": {"K 3p": {"electrons_per_atom": 6.0, "centre_eV": -13.96, "lower_mark_eV": -14.2, "upper_mark_eV": -13.9}, "Gd 5d": {"electrons_per_atom": 1.3, "centre_eV": -3.47, "lower_mark_eV": -4.9, "upper_mark_eV": -2.0}, "Gd 4f": {"electrons_per_atom": 7.1, "centre_eV": -3.15, "lower_mark_eV": -3.6, "upper_mark_eV": -2.3}, "Fe 3d": {"electrons_per_atom": 6.2, "centre_eV": -3.33, "lower_mark_eV": -5.3, "upper_mark_eV": -0.3}, "O 2p": {"electrons_per_atom": 5.0, "centre_eV": -2.86, "lower_mark_eV": -4.6, "upper_mark_eV": -1.2}}, "shares_within_0.3_eV_of_the_valence_band_top_percent": {"Fe 3d": 82, "O 2p": 14, "Gd 5d": 1, "the rest": 3}, "shares_within_0.3_eV_of_the_conduction_band_bottom_percent": {"Fe 3d": 22, "O 2p": 11, "Gd 5d": 2, "the rest": 65}, "shares_of_the_highest_filled_state_percent": {"Fe 3d": 71, "O 2p": 23, "Gd 4f": 1, "the rest": 4}, "shares_of_the_lowest_empty_state_percent": {"Fe 3d": 19, "O 2p": 9, "Gd 5d": 2, "the rest": 71}, "other_spins_edge_below_the_valence_band_top_eV": 0.33, "other_spins_edge_above_the_conduction_band_bottom_eV": 0.55, "top_and_bottom_have_opposite_spins": false}, "ground_state": {"method": "r²SCAN+U", "program": "our DFT code", "energy_above_hull_meV_per_atom": 166, "magnetic_order": "ferrimagnetic", "kind_of_order_is_decided_in_this_method": false}, "notes_on_the_results": {"notes": ["The highest energy at which K 3p holds most of the states is −13.84 eV, and the next band begins 8.15 eV above that.", "The rest of the states lies in shells that aren't named, such as most elements' outer s, or in no orbital, as between the atoms. At the conduction-band bottom it is so large that the named shells are a poor description. Most metals' empty p shells aren't projected on, so their neighbours' counts and shares take in part of that weight.", "The remaining notes are on the crystal's structure and ground state.", "The lowest calculated mixture of competing phases rests on the fitted energy of Fe, with which that metal's compounds are usually off by 0.1 eV for each of its atoms, and seldom by over 0.3. Alloys and other metal-rich compounds of Fe are left out in r²SCAN+U, and one of them might lower the mixture.", "The magnetic order is undecided, since the lowest states are too close to rank with confidence.", "The gap depends on the order: in r²SCAN+U and on the same k-points, another state, with opposed spins and no net moment, has a gap that is 0.22 eV wider.", "The electrons with a U may settle in several states, and this is the lowest that a search found in this cell."]}, "run_times": {"this_property": ["Our DFT code, r²SCAN+U single point with density of states (12 atoms, 147 k-points, 1,536-point k-mesh for the density of states, spin-polarised): 1.8 min on 16 vCPUs (Intel Xeon)."]}}